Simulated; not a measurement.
{"formula": "Fr2SrV4O12", "space_group": "P4/mmm", "property": "phonon spectrum", "method": {"name": "harmonic phonons by finite displacements in r²SCAN+U", "program": "The DFT code for the forces and phonopy 4.13 for the interpolation, with our own scripts for the force constants and sums", "known_error": "In our tests of r²SCAN on insulators without moments, the highest optical frequency at Γ, without any longitudinal shift, was typically 1.3% from the measured one (91 crystals) and the entropy at 298 K 1.2% (62), with nine in ten within about 6 and 4%, but one soft polar mode was 30% too low."}, "notes": ["The force constants are from frozen waves at 6 distinct wavevectors, on a superlattice that is at least 11 Å across.", "The LO–TO splitting is from Born charges and ε∞ found by perturbation theory with r²SCAN+U.", "The optical frequencies at Γ are without the shift of the longitudinal modes.", "The sums over the modes are given whether or not the crystal survives to each temperature, and leave out anharmonicity and thermal expansion.", "An instability between the calculated wavevectors could be missed, as could a weak one to a uniform strain.", "The Debye temperature is that of a Debye spectrum with the same mean frequency, and can lie far from the usual one, which rests on the sound waves.", "The dispersion's lines are in the reciprocal axes of the conventional cell, and run from Γ up to the wave that doubles the primitive cell. A point with * is interpolated, which is least sure for the lowest branches, and can make a real mode imaginary. At ζ = 0 the longitudinal modes have their shift for that direction.", "The vibrations are calculated without spin–orbit coupling, which can shift them with such heavy atoms.", "The remaining notes are on the crystal's structure and ground state.", "Nearly all the compounds of Fr from which the hull is built are copies of like elements' compounds, so a missing competing phase is likelier than usual.", "In our tests on oxides, the gap in r²SCAN with a U missed measured ones by 0.5 eV on average, and was about as often too wide as too narrow."], "structure": {"cell": {"a": 7.944, "c": 5.668}, "sites": [["Fr", "2e", 0, 0.5, 0.5], ["Sr", "1b", 0, 0, 0.5], ["V", "4j", 0.2773, 0.2773, 0], ["O", "4n", 0.2381, 0.5, 0], ["O", "8r", 0.1939, 0.1939, 0.2379]], "relaxed_in": "r²SCAN+U (U = 1 eV on V)", "starting_structure": "a guess, made by putting other elements into another crystal's structure, with its cell estimated from like compounds, by learned potentials and a fit to DFT's volumes"}, "values": {"has_imaginary_modes": false, "highest_frequency_cm-1": 1031, "optical_frequencies_at_gamma_cm-1": [49, 49, 50, 53, 67, 72, 72, 77, 77, 83, 92, 114, 115, 123, 125, 125, 134, 134, 135, 215, 216, 216, 234, 234, 240, 249, 249, 261, 279, 312, 325, 334, 340, 340, 355, 364, 364, 364, 441, 485, 485, 571, 699, 836, 836, 859, 896, 918, 918, 933, 958, 970, 970, 998], "highest_longitudinal_frequency_at_gamma_cm-1": 1020, "frequencies_at_zone_boundary_cm-1": {"X": [36, 36, 43, 43, 47, 50, 60, 73, 78, 78, 78, 80, 83, 87, 90, 112, 112, 117, 128, 128, 130, 148, 197, 226, 232, 235, 236, 249, 261, 261, 266, 273, 318, 327, 328, 330, 340, 353, 362, 371, 380, 432, 478, 504, 564, 700, 815, 885, 897, 918, 918, 934, 951, 958, 970, 984, 989], "R": [36, 42, 51, 54, 57, 60, 64, 66, 79, 86, 89, 97, 116, 119, 122, 122, 126, 131, 134, 136, 146, 159, 193, 220, 231, 233, 234, 236, 253, 260, 263, 274, 325, 326, 328, 334, 347, 355, 355, 360, 367, 422, 476, 492, 553, 699, 794, 848, 859, 931, 946, 956, 960, 966, 970, 982, 1013], "A": [37, 38, 51, 51, 60, 62, 64, 71, 71, 85, 94, 97, 99, 99, 120, 124, 133, 133, 140, 140, 143, 151, 197, 212, 212, 240, 240, 248, 259, 264, 264, 282, 313, 320, 342, 342, 345, 355, 362, 362, 362, 415, 485, 485, 541, 700, 819, 819, 892, 931, 957, 959, 959, 970, 970, 978, 998], "M": [40, 42, 42, 49, 53, 53, 64, 66, 76, 78, 78, 80, 89, 89, 89, 94, 94, 111, 127, 127, 128, 154, 200, 224, 224, 251, 251, 256, 256, 258, 259, 264, 313, 324, 332, 332, 346, 347, 376, 376, 378, 425, 496, 496, 541, 700, 867, 867, 898, 917, 917, 935, 949, 970, 974, 974, 985], "Z": [42, 42, 53, 54, 54, 58, 73, 73, 74, 89, 101, 101, 107, 114, 123, 123, 123, 128, 145, 145, 146, 161, 215, 215, 221, 237, 237, 242, 248, 248, 248, 267, 310, 330, 341, 341, 344, 346, 350, 350, 374, 436, 483, 483, 561, 698, 815, 815, 832, 931, 945, 945, 955, 967, 967, 984, 1031]}, "dispersion_cm-1": {"(ζ, 0, 0)": {"ζ = 0": [0, 0, 0, 49, 49, 50, 53, 67, 72, 72, 77, 80, 83, 92, 114, 115, 123, 125, 125, 134, 135, 160, 215, 216, 221, 234, 234, 240, 249, 251, 261, 279, 312, 325, 334, 340, 340, 355, 364, 364, 370, 441, 485, 496, 571, 699, 836, 859, 896, 919, 919, 933, 951, 958, 970, 975, 998], "ζ = 1/4*": [22, 24, 41, 48, 48, 50, 52, 66, 73, 75, 77, 84, 90, 93, 105, 108, 112, 114, 127, 130, 141, 150, 207, 222, 228, 233, 241, 248, 250, 251, 262, 277, 321, 322, 331, 336, 340, 354, 363, 368, 375, 437, 482, 500, 568, 699, 823, 874, 897, 918, 918, 933, 951, 958, 970, 978, 995], "ζ = 1/2": [36, 36, 43, 43, 47, 50, 60, 73, 78, 78, 78, 80, 83, 87, 90, 112, 112, 117, 128, 128, 130, 148, 197, 226, 232, 235, 236, 249, 261, 261, 266, 273, 318, 327, 328, 330, 340, 353, 362, 371, 380, 432, 478, 504, 564, 700, 815, 885, 897, 918, 918, 934, 951, 958, 970, 984, 989]}, "(ζ, ζ, 0)": {"ζ = 0": [0, 0, 0, 49, 49, 50, 53, 67, 72, 72, 77, 80, 83, 92, 114, 115, 123, 125, 125, 134, 135, 160, 215, 216, 221, 234, 234, 240, 249, 251, 261, 279, 312, 325, 334, 340, 340, 355, 364, 364, 370, 441, 485, 496, 571, 699, 836, 859, 896, 919, 919, 933, 951, 958, 970, 975, 998], "ζ = 1/4*": [31, 37, 45, 46, 46, 50, 58, 65, 73, 77, 77, 84, 96, 101, 103, 106, 108, 112, 113, 116, 132, 156, 208, 223, 235, 237, 244, 249, 251, 254, 257, 272, 320, 329, 330, 336, 337, 352, 369, 370, 375, 433, 490, 496, 556, 700, 851, 859, 897, 918, 918, 934, 951, 962, 971, 977, 992], "ζ = 1/2": [40, 42, 42, 49, 53, 53, 64, 66, 76, 78, 78, 80, 89, 89, 89, 94, 94, 111, 127, 127, 128, 154, 200, 224, 224, 251, 251, 256, 256, 258, 259, 264, 313, 324, 332, 332, 346, 347, 376, 376, 378, 425, 496, 496, 541, 700, 867, 867, 898, 917, 917, 935, 949, 970, 974, 974, 985]}, "(0, 0, ζ)": {"ζ = 0": [0, 0, 0, 49, 49, 50, 53, 67, 72, 72, 77, 77, 83, 92, 115, 123, 125, 125, 134, 134, 135, 163, 215, 216, 216, 234, 234, 240, 249, 249, 261, 279, 312, 325, 334, 340, 340, 356, 364, 364, 364, 441, 485, 485, 571, 699, 836, 836, 859, 896, 919, 919, 958, 970, 970, 998, 1020], "ζ = 1/4*": [31, 31, 48, 48, 51, 53, 72, 72, 79, 80, 90, 92, 101, 101, 111, 121, 121, 134, 136, 136, 140, 160, 215, 215, 218, 235, 235, 244, 249, 249, 251, 273, 311, 332, 335, 341, 341, 355, 357, 357, 365, 439, 484, 484, 566, 699, 824, 824, 843, 915, 933, 933, 957, 969, 969, 989, 1027], "ζ = 1/2": [42, 42, 53, 54, 54, 58, 73, 73, 74, 89, 101, 101, 107, 114, 123, 123, 123, 128, 145, 145, 146, 161, 215, 215, 221, 237, 237, 242, 248, 248, 248, 267, 310, 330, 341, 341, 344, 346, 350, 350, 374, 436, 483, 483, 561, 698, 815, 815, 832, 931, 945, 945, 955, 967, 967, 984, 1031]}}, "density_of_states": {"bin_width_cm-1": 100, "percent_of_modes": [23, 16, 17, 16, 5, 2, 2, 0, 5, 13, 1]}, "mean_frequency_cm-1": 357, "mean_frequency_by_element_cm-1": {"Fr": 53, "Sr": 117, "V": 414, "O": 409}, "debye_temperature_of_the_mean_frequency_K": 686, "widest_gap_cm-1": 127, "branch_groups": [{"branches": 22, "range_cm-1": [0, 163], "kinetic_energy_percent": {"O": 43, "Fr": 27, "V": 17, "Sr": 13}}, {"branches": 10, "range_cm-1": [193, 282], "kinetic_energy_percent": {"O": 82, "V": 18}}, {"branches": 9, "range_cm-1": [310, 380], "kinetic_energy_percent": {"O": 86, "V": 14}}, {"branches": 1, "range_cm-1": [415, 441], "kinetic_energy_percent": {"O": 55, "V": 45}}, {"branches": 2, "range_cm-1": [476, 504], "kinetic_energy_percent": {"V": 65, "O": 35}}, {"branches": 1, "range_cm-1": [541, 571], "kinetic_energy_percent": {"V": 76, "O": 24}}, {"branches": 1, "range_cm-1": [698, 700], "kinetic_energy_percent": {"O": 82, "V": 18}}, {"branches": 11, "range_cm-1": [794, 1031], "kinetic_energy_percent": {"O": 77, "V": 23}}], "zero_point_energy_meV_per_atom": 66.5, "vibrational_free_energy_meV_per_atom": {"50 K": 66, "100 K": 62, "200 K": 47, "298 K": 24, "600 K": -82, "1000 K": -277}, "vibrational_entropy_J_per_K_mol_atoms": {"50 K": 3.8, "100 K": 9.5, "200 K": 18.9, "298 K": 25.9, "600 K": 40.6, "1000 K": 52.6}, "isochoric_heat_capacity_J_per_K_mol_atoms": {"50 K": 6.0, "100 K": 10.8, "200 K": 16.1, "298 K": 18.9, "600 K": 22.7, "1000 K": 24.0}, "isochoric_specific_heat_at_298_K_J_per_g_K": 0.387, "mean_on_site_force_constant_N_per_m": {"Fr": 42, "Sr": 80, "V": 795, "O": 252}, "rms_displacement_along_one_axis_at_298_K_Å": {"Fr": 0.122, "Sr": 0.096, "V": 0.089, "O": 0.138}, "rms_displacement_along_one_axis_at_0_K_Å": {"Fr": 0.04, "Sr": 0.043, "V": 0.041, "O": 0.071}, "rms_displacement_by_axis_at_298_K_Å": {"Fr": {"c": 0.117, "perpendicular to c": 0.124}, "Sr": {"c": 0.101, "perpendicular to c": 0.094}, "V": {"c": 0.096, "perpendicular to c": 0.086}, "O": {"c": 0.143, "perpendicular to c": 0.135}}}, "ground_state": {"method": "r²SCAN+U", "program": "dft", "energy_above_hull_meV_per_atom": 0, "magnetic_order": "none"}, "notes_on_the_results": {"notes": ["The zone's boundary is listed only where a wave doubles the cell. The softest mode there has 69% of its kinetic energy on Fr, 19% on O and 12% on V, and moves the atoms mostly along c. Fr moves furthest."]}, "run_times": {"this_property": ["r²SCAN+U single point (19 atoms, 64 k-points): 33 s on 4 vCPUs (Intel Xeon).", "r²SCAN+U single point, 46 runs: from 22 s (19 atoms, 64 k-points) to 5.4 min (38 atoms, 32 k-points) on 16 vCPUs, summing to 64 min.", "r²SCAN+U DFPT permittivity and Born charges with their ground state (19 atoms, 24 k-points): 98 s on 16 vCPUs (Intel Xeon).", "phonopy, phonon spectrum and thermal properties from given force constants (19 atoms): 4 s on 4 vCPUs (Intel Xeon).", "phonopy, phonon density of states from given force constants (19 atoms): 2 s on 4 vCPUs (Intel Xeon).", "phonopy, phonon dispersion from given force constants (19 atoms): 2 s on 4 vCPUs (Intel Xeon).", "Together these used 18 vCPU-hours."]}}